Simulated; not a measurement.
{"formula": "NaSrLaF6", "space_group": "P3", "property": "band gap", "method": {"name": "HSE06, without phonons or spin–orbit coupling, but for the values that name the coupling", "program": "dft"}, "values": {"band_gap_eV": 9.47, "gap_type": "direct", "valence_top_at": "Γ", "conduction_bottom_at": "Γ", "least_direct_gap_eV": 9.47, "band_gap_with_spin_orbit_eV": 9.41}, "structure": {"cell": {"a": 6.182, "c": 3.841}, "sites": [["Na", "1a", 0, 0, 0], ["Sr", "1b", "1/3", "2/3", 0.2389], ["La", "1c", "2/3", "1/3", 0.7218], ["F", "3d", 0.0763, 0.6983, 0.737], ["F", "3d", 0.3909, 0.0945, 0.2232]], "relaxed_in": "r²SCAN", "starting_structure": "a calculated one, made by putting other elements into a structure from the Materials Project or the Crystallography Open Database and relaxing it with the learned potential PET-OMat"}, "ground_state": {"method": "r²SCAN", "program": "dft", "energy_above_hull_meV_per_atom": 0, "band_gap_eV": 7.39, "magnetic_order": "none"}, "notes_on_the_results": {"notes": ["The gap with spin–orbit coupling is HSE06's, less the 0.06 eV that the coupling takes from the gap in r²SCAN on this structure."], "on_the_method": {"known_error": "In our tests on 19 halides to which it gave over 6 eV, HSE06 was 2 eV narrower than the measured gap on average."}}, "run_times": {"this_property": ["HSE06 single point with band energies (9 atoms, 36 k-points, bands at 6 k-points): 13 s on 16 vCPUs (Intel Xeon Platinum 8488C).", "r²SCAN+SOC single point with band energies (9 atoms, 72 k-points, with a search for the band edges over many further k-points): 13 s on 16 vCPUs (AMD EPYC).", "Together these used 6.9 vCPU-minutes.", "Of these, the runs added for a study of the band edges with spin–orbit coupling (methods run: r²SCAN+SOC) used 3.5 vCPU-minutes.", "A calculation may also rest on runs that weren't added for it."]}}